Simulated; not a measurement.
{"material": "amorphous Ga₂O₃ on monolayer MoTe₂", "family": "amorphous insulators on monolayer channels", "design": {"channel": "MoTe2", "host": "Ga", "guest": null, "share": 0.2, "nitrogen": 0}, "what": "band alignment of amorphous Ga₂O₃ and monolayer MoTe₂, as the mean of 15 stacks", "method": "A stack is periodic, with one perfect trigonal prismatic sheet of 12 formula units between the two faces of a film of the insulator. The film was melted and quenched alone by the learned potential PET-MAD, with every mass set to 25 u, and four hydrogens on each face, which extra anions balance (two H₂O in an oxide). Restraints kept it within 21 Å, the anions apart, and each hydrogen on an anion near its face. That potential, with D3's dispersion, laid the sheet on the film and set the stack's height. Then r²SCAN+rVV10 relaxed its atoms for up to about eight steps at Γ, and r²SCAN at one other k-point lined up the sheet and the film's middle by the potentials at their atoms. The insulator's edges are medians over 6 cells of the glass alone, which PET-MAD quenched and r²SCAN relaxed. They are from PBE0 with 1/ε∞ of exact exchange, in one snapshot of PET-MAD's zero-point and 300 K vibrations. The sheet is cut from the 2H crystal, as r²SCAN+rVV10 relaxes that. Its edges are the free sheet's in HSE06, each moved as spin–orbit coupling moves r²SCAN's. The code is our DFT code, but for the crystal, the spin–orbit shifts and the glass's ε∞, which are VASP's. The optical permittivity is from r²SCAN in VASP.", "check_against_measurements": {"summary": "This method failed its check, against 20 barriers for holes by photoemission on MoS₂ and WS₂ of one or more layers. A change of insulator was 1.31 eV off (root mean square), where 0.5 was allowed and predicting no change gives 1.28. The values were 1.0 eV off, and the worst, one each of TiO₂ and ZnO, 2.5 eV. Three changes of channel on silica were 0.95 eV off, against 0.57. Six conduction edges by internal photoemission were from 0.4 eV too low to 1.4 eV too high. These figures are from before hydrogen was tethered to the anions in the melt. The channel's gap, which the barrier for electrons subtracts, is unchecked, as are the density, the permittivity and the bonds.", "properties": {}}, "caveats": ["The barriers rest on the dipoles of the film's faces, which the potential and the assumed amount of hydrogen set, and the standard errors leave that out. The potential feels no long-range field, and nothing keeps a film unpolarised. So a stack's barriers are for the film's middle, between faces whose own can differ by 2 eV. An insulator that is grown on a sheet may meet it quite differently, and its screening of the sheet's gap isn't included.", "A stack has a gap if r²SCAN gives it over 0.3 eV at its one k-point. The others are averaged in, and the mean is unsound if they are the majority.", "By our own rule, a cell is partly crystallised if its cations' strongest Bragg peak is over half a perfect crystal's. Glassy ones have 0.15 to 0.4 of it, and some lie between.", "The hybrid's gaps of these glasses can miss those of real films by about 2 eV either way. Silica's is 9.9 eV against a measured 8.9 (Afanas'ev and Stesmans, 2000).", "The quick quench leaves defects in some films, such as molecules of water, or silicon with under four anions."], "percent_of_stacks_with_a_gap": 93.333, "channel_gap_ev": 1.373, "values": {"electron_barrier_ev": -0.324, "hole_barrier_ev": 3.636, "insulator_gap_ev": 4.686, "density_g_cm3": 4.987, "optical_permittivity": 3.396}, "standard_errors_of_sampling": {"electron_barrier_ev": 0.114, "hole_barrier_ev": 0.098, "insulator_gap_ev": 0.081, "density_g_cm3": 0.094, "optical_permittivity": 0.054}, "standard_deviation_between_stacks_ev": 0.371, "with_the_glass_edges_from": {"r2scan": {"electron_barrier_ev": -1.081, "hole_barrier_ev": 2.281}, "hse06": {"electron_barrier_ev": -0.731, "hole_barrier_ev": 3.085}, "dielectric_dependent_pbe0_at_rest": {"electron_barrier_ev": -0.252, "hole_barrier_ev": 3.789}}, "partly_crystallised_but_counted_with_the_rest": {"stacks": "0 of 15", "cells_of_the_glass": "0 of 6"}, "estimate_for_four_sheets": {"how": "No such stack was calculated. Four free sheets' edges are placed by the potentials at their outermost sheet's atoms, in the monolayer's line-up. They are from a 6×6 k-mesh, which can widen the gap by about 0.1 eV.", "electron_barrier_ev": -0.304, "hole_barrier_ev": 3.629, "channel_gap_ev": 1.36}, "definitions": "The barrier for holes is the channel's valence edge less the insulator's, and that for electrons is the insulator's conduction edge less the channel's. By our own rule, the glass's valence edge passes over one filled level for every 20 anions, which in oxides usually puts it 0.2 to 0.7 eV under the highest, and with nitrogen can put it further. Its conduction edge passes over up to as many empty levels that are spread over fewer than ten atoms.", "run_times": ["r²SCAN and HSE06 on the channel in our DFT code, 2 runs (3 to 12 atoms): 17 to 235 s each on 16 vCPUs (AMD EPYC, Intel Xeon).", "melt, quench and vibrations of the glass with PET-MAD, 6 runs (125 atoms): 2,142 to 2,286 s each on 4 vCPUs (AMD EPYC).", "r²SCAN relaxation of the glass in our DFT code, 6 runs (125 atoms): 135 to 645 s each on 16 vCPUs (AMD EPYC, Intel Xeon).", "levels of the glass in our DFT code, once with HSE06 and twice with dielectric-dependent PBE0, 6 runs (125 atoms): 434 to 827 s each on 16 vCPUs (AMD EPYC).", "melt and quench of the film with PET-MAD, 16 runs (182 atoms): 2,116 to 4,493 s each on 4 vCPUs (AMD EPYC).", "relaxation of the sheet on the film with PET-MAD and D3, 16 runs (218 atoms): 490 to 1,117 s each on 4 vCPUs (AMD EPYC).", "r²SCAN+rVV10 relaxation of the stack in our DFT code, 15 runs (218 atoms): 106 to 321 s each on 16 vCPUs (AMD EPYC, Intel Xeon).", "r²SCAN+rVV10 relaxation of the stack in our DFT code, with no result as it stopped with an error, 2 runs: 281 to 471 s each on 16 vCPUs (AMD EPYC, Intel Xeon)."]}